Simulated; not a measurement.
{"formula": "TiNbMo4", "space_group": "Cmmm", "property": "optical response and colour of a metal", "method": {"name": "r²SCAN", "program": "dft", "known_error": "In our tests on 21 metals, its reflectance near 633 nm missed the measured one by 4 percentage points in the median, but by 19 to 28 in copper, TiN and AuAl₂, and in an earlier test by 38 in VN."}, "notes": ["The spectrum is that of independent particles, without local fields or spin–orbit coupling. The free electrons' damping isn't calculated, but taken as 0.1 eV. The transitions between bands are smeared by 0.1 eV, and their lifetimes, which would smooth peaks and dips, are left out.", "A reflectance is a flat surface's at normal incidence, and the colour is that of its mirror reflection in daylight. They and ε are means over polarisations. The film is free-standing and has that mean ε, and the sunlight is AM1.5G. The sphere is far smaller than the wavelength, and a value for a range is a mean over photon energy.", "The lowest plasmon is taken as the first energy at which ε₁ rises through zero with an ε₂ under 2, or under 5 if that zero is sharp. The strongest peak of energy loss can lie far higher. Over 8 eV ε₁ often grazes zero, so the plasmon can be many eV wide, and another zero could have counted. Its energy hasn't been tested against measurement."], "values": {"unscreened_plasma_energy_of_free_electrons_eV": 6.44, "least_unscreened_plasma_energy_over_polarisations_eV": 5.32, "polarisation_of_plasmon_and_onset": "along c", "lowest_plasmon_eV": 11.07, "interband_onset_eV": null, "reflectance_percent": {"450 nm": 60, "550 nm": 58, "633 nm": 59, "650 nm": 60}, "permittivity_at_633_nm": {"ε1": -0.06, "ε2": 28}, "interband_ε2": {"0.5 eV": 58, "0.75 eV": 47, "1 eV": 47, "1.25 eV": 43, "1.5 eV": 34, "2 eV": 28, "3 eV": 21, "5 eV": 18}, "plasmonic_quality_−ε1/ε2_at_633_nm": 0.0, "colour_CIELAB": {"L*": 81, "a*": 0, "b*": -1, "C*": 1}, "sunlight_absorbed_by_an_opaque_piece_percent": 35, "daylight_through_a_10_nm_film_percent": 15, "width_of_hyperbolic_range_eV": 0.0, "absorption_of_a_small_sphere_in_water_um2_per_um3": {"400 to 700 nm": 9.8, "700 to 1350 nm": 3.7}, "mean_interband_ε2_from_800_to_2500_nm": 44}, "structure": {"cell": {"a": 4.473, "b": 9.609, "c": 4.469}, "sites": [["Ti", "2a", 0, 0, 0], ["Nb", "2c", 0.5, 0, 0.5], ["Mo", "4i", 0, 0.3268, 0], ["Mo", "4j", 0, 0.171, 0.5]], "relaxed_in": "r²SCAN", "starting_structure": "a calculated one from the Alexandria database"}, "ground_state": {"method": "r²SCAN", "program": "dft", "energy_above_hull_meV_per_atom": 0, "magnetic_order": "none"}, "notes_on_the_results": {"notes": ["The free electrons' plasma energy is 6.44 eV (6.9 along a, 5.3 along b and 6.9 along c). The plasmon is given for light polarised along c, where the crystal conducts best. That polarisation's ε₁ first rises through zero at 1.89 eV, but with an ε₂ of 27 that is too damped to count as a plasmon. The lowest zero that is sharp, or has little loss, is the plasmon at 11.07 eV.", "Up to 8 eV, the mean ε₂ of the transitions between bands has a local peak of 25 at 4.1 eV. For light polarised along c, the ε₂ of the transitions between bands is already over 1 at 0.3 eV, the lowest energy that is looked at, so no onset is given. A clear window, in which it stays under 1 just above the plasmon, is looked for only where the plasmon lies under 5 eV.", "At 633 nm, by axis, ε is 0.86 + 27i along a, −2.3 + 30i along b and 1.3 + 27i along c. Depending on the polarisation, it reflects 58% along a, 62% along b and 58% along c, a contrast of 4 points.", "The absorption of a small sphere of it in water has no strong, clear peak between 0.5 and 5 eV, but rises to 24 μm² per μm³ by 5 eV. The sphere's plasmon needs ε₁ near −3.5 and a small ε₂.", "From 3.68 eV to 4.10 eV, ε₁ is negative for one polarisation and positive for another, and that is the widest of several such stretches. But to count as hyperbolic it has to be larger in size than ε₂ in both, and no such range is 0.05 eV wide. Within that stretch it comes nearest at 3.91 eV, where ε is −2.7 + 25i along a, 2.5 + 24i along b and −2.1 + 24i along c."]}, "run_times": {"this_property": ["r²SCAN single point with independent-particle optics (6 atoms, 640 k-points, 320-point k-mesh for the optics, 102 bands, k·p interpolation between the k-points): 86 s on 4 vCPUs (AMD EPYC)."]}}